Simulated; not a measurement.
{"formula": "Mg2Sn3O8", "space_group": "P6_3mc", "property": "orbital make-up of the electronic states", "method": {"name": "r²SCAN, with Löwdin's projections of the states", "program": "our DFT code", "known_error": "In our tests on 61 crystals, our DFT code and VASP agreed within 0.05 eV on a centre and 1 point on a share nine times in ten, but another choice of orbitals often changes a share by 10 to 60% of itself, and typically moves a centre by 0.1 eV, or by 0.3 for an early metal's d and 0.7 for a metal's p."}, "notes": ["Our DFT code projects the states on free atoms' orbitals, made orthogonal by Löwdin's method, and our own script averages over energy, so counts and shares are approximate.", "A shell's centre is the mean energy of the middle 80% of its filled states, over all its element's atoms, and its marks are the means around their 10% and 90% points. Its count includes its share of the bonds, so a formally empty shell has one too.", "What a shell has below the lowest energy that is counted, as in the 2s bands of N, O and F, is left out, so its count can be short.", "Energies are from the valence-band top, and states are counted down to −12 eV, or −17 for Sn 5s. A shell may have gaps between its marks, so its centre is a mean and needn't be a level. Weight in a distant band can pull a mark far out, and the centre too.", "The shares of the highest filled and the lowest empty state are means over any states that are degenerate with them. Those within 0.3 eV can differ, since a flatter band nearby can outweigh that state.", "These states are calculated without spin–orbit coupling, which would split Sn 5p.", "The remaining notes are on the crystal's structure and ground state.", "The gap in r²SCAN is typically 20 to 30% too narrow, by our tests."], "caution": "Some of these results are doubtful; see the notes after them.", "values": {"filled_shells": {"Sn 5s": {"electrons_per_atom": 0.7, "centre_eV": -6.04, "lower_mark_eV": -7.4, "upper_mark_eV": -4.7}, "Sn 5p": {"electrons_per_atom": 0.9, "centre_eV": -3.46, "lower_mark_eV": -4.6, "upper_mark_eV": -1.9}, "O 2p": {"electrons_per_atom": 5.1, "centre_eV": -2.06, "lower_mark_eV": -5.0, "upper_mark_eV": -0.3}}, "shares_within_0.3_eV_of_the_valence_band_top_percent": {"O 2p": 98, "the rest": 2}, "shares_within_0.3_eV_of_the_conduction_band_bottom_percent": {"Sn 5s": 36, "O 2p": 17, "Sn 5p": 1, "the rest": 46}, "shares_of_the_highest_filled_state_percent": {"O 2p": 98, "the rest": 1}, "shares_of_the_lowest_empty_state_percent": {"Sn 5s": 36, "O 2p": 13, "Sn 5p": 1, "the rest": 50}}, "structure": {"cell": {"a": 6.245, "c": 9.33}, "sites": [["Mg", "2b", "1/3", "2/3", 0], ["Mg", "2b", "1/3", "2/3", 0.3733], ["Sn", "6c", 0.1644, 0.8356, 0.6597], ["O", "2a", 0, 0, 0.0455], ["O", "2b", "1/3", "2/3", 0.7798], ["O", "6c", 0.1692, 0.8308, 0.2618], ["O", "6c", 0.4817, 0.5183, 0.5326]], "relaxed_in": "r²SCAN", "starting_structure": "a calculated one from the Materials Project"}, "ground_state": {"method": "r²SCAN", "program": "our DFT code", "energy_above_hull_meV_per_atom": 67, "magnetic_order": "none"}, "notes_on_the_results": {"notes": ["The rest of the states lies in shells that aren't named, such as most elements' outer s, or in no orbital, as between the atoms. At the conduction-band bottom it is so large that the named shells are a poor description. Most metals' empty p shells aren't projected on, so their neighbours' counts and shares take in part of that weight.", "The remaining notes are on the crystal's structure and ground state.", "Learned potentials relaxed some other structures of this formula and put them higher, and DFT didn't calculate them, so one may still be lower."]}, "run_times": {"this_property": ["Our DFT code, r²SCAN single point with density of states (26 atoms, 75 k-points, 600-point k-mesh for the density of states): 27 s on 16 vCPUs (AMD EPYC)."]}}